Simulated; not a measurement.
{"formula": "TbMn2Ge2", "space_group": "I4/mmm", "property": "orbital make-up of the electronic states", "method": {"name": "r²SCAN, with Löwdin's projections of the states", "program": "our DFT code", "known_error": "In our tests on 61 crystals, our DFT code and VASP agreed within 0.05 eV on a centre and 1 point on a share nine times in ten, but another choice of orbitals often changes a share by 10 to 60% of itself, and typically moves a centre by 0.1 eV, or by 0.3 for an early metal's d and 0.7 for a metal's p."}, "notes": ["Our DFT code projects the states on free atoms' orbitals, made orthogonal by Löwdin's method, and our own script averages over energy, so counts and shares are approximate.", "A shell's centre is the mean energy of the middle 80% of its filled states, over all its element's atoms, and its marks are the means around their 10% and 90% points. Its count includes its share of the bonds, so a formally empty shell has one too.", "Energies are from the Fermi level, and states are counted down to −12 eV, or −17 for Tb 5d, Ge 4s and Ge 4p. A shell may have gaps between its marks, so its centre is a mean and needn't be a level. Weight in a distant band can pull a mark far out, and the centre too.", "Densities of states are of both spins, and are converged to about 5%, except beside narrow peaks and in dips. Those at the Fermi level are averaged over about 0.1 eV, so beside a steep edge they take in its tail.", "The rest of the states lies in shells that aren't named, such as most elements' outer s, or in no orbital, as between the atoms. Most metals' empty p shells aren't projected on, so their neighbours' counts and shares take in part of that weight.", "The d shell of Tb is wide enough to take in part of the neighbours' states, so its weight in the filled states and at the Fermi level can be too high.", "The remaining notes are on the crystal's structure and ground state.", "Tb is calculated as trivalent, with its 4f electrons held in the core, so their moment and levels are left out. Its PAW file is pslibrary's, regenerated with an added f projector that was set by agreement with VASP.", "r²SCAN can give a metal moments that are too large, or that the real one lacks, and can choose the wrong order.", "r²SCAN's large moments on Mn made several metals' volumes over 5% too large in our tests."], "caution": "The crystal's structure or ground state is in some doubt; see the notes after the results.", "values": {"filled_shells": {"Tb 5d": {"electrons_per_atom": 2.2, "centre_eV": -2.8, "lower_mark_eV": -8.1, "upper_mark_eV": -0.4}, "Mn 3d": {"electrons_per_atom": 5.6, "centre_eV": -3.11, "lower_mark_eV": -4.5, "upper_mark_eV": -1.0}, "Ge 4s": {"electrons_per_atom": 1.4, "centre_eV": -9.37, "lower_mark_eV": -10.9, "upper_mark_eV": -4.8}, "Ge 4p": {"electrons_per_atom": 3.3, "centre_eV": -3.35, "lower_mark_eV": -6.1, "upper_mark_eV": -1.1}}, "states_at_the_fermi_level_per_eV_per_atom": 0.49, "mean_states_per_eV_per_atom_in_ranges_from_the_fermi_level": {"−1.5 to 0 eV": 0.45, "−0.3 to 0 eV": 0.52, "0 to 0.3 eV": 0.4, "0 to 1.5 eV": 0.68}, "shares_at_the_fermi_level_percent": {"Mn 3d": 48, "Tb 5d": 27, "Ge 4p": 14, "Ge 4s": 2, "the rest": 9}, "states_at_the_fermi_level_per_eV_per_atom_of_its_element": {"Tb 5d": 0.65, "Mn 3d": 0.58, "Ge 4s": 0.029, "Ge 4p": 0.18}}, "structure": {"cell": {"a": 4.081, "c": 10.872}, "sites": [["Tb", "2a", 0, 0, 0], ["Mn", "4d", 0, 0.5, 0.25], ["Ge", "4e", 0, 0, 0.3843]], "relaxed_in": "r²SCAN", "starting_structure": "a calculated one from the Materials Project"}, "ground_state": {"method": "r²SCAN", "program": "our DFT code", "energy_above_hull_meV_per_atom": 0, "magnetic_order_without_4f_moments": "antiferromagnetic"}, "notes_on_the_results": {"notes": ["Within 1.5 eV of the Fermi level the density of states, per eV and atom and averaged over about 0.1 eV, is highest (1.27) at the upper end of that range. Within 1.5 eV of the Fermi level it is lowest (0.34) at +0.10 eV.", "The remaining notes are on the crystal's structure and ground state.", "In its magnetic order, a distortion shifts atoms by up to 0.03 Å, which is averaged out in the structure that is given."]}, "run_times": {"this_property": ["Our DFT code, r²SCAN single point with density of states (20 atoms, 243 k-points, 768-point k-mesh for the density of states, spin-polarised): 57 s on 16 vCPUs (AMD EPYC)."]}}